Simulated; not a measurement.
{"formula": "AuAs3", "space_group": "Pmm2", "property": "band gap", "method": {"name": "HSE06, without phonons or spin–orbit coupling, but for the values that name the coupling", "program": "dft", "known_error": "In our tests HSE06 closed several narrow gaps, of up to 0.3 eV, and an optical one of 0.75 eV. A zero can also be false where the real crystal has a lower symmetry."}, "values": {"band_gap_eV": 0.0, "band_gap_with_spin_orbit_eV": 0.0}, "structure": {"cell": {"a": 3.667, "b": 5.354, "c": 4.072}, "sites": [["Au", "1a", 0, 0, 0], ["As", "1b", 0, 0.5, 0.0468], ["As", "1c", 0.5, 0, 0.5063], ["As", "1d", 0.5, 0.5, 0.4513]], "relaxed_in": "r²SCAN", "starting_structure": "a calculated one from the Alexandria database"}, "ground_state": {"method": "r²SCAN", "program": "dft", "energy_above_hull_meV_per_atom": 120, "band_gap_eV": 0.0, "band_gap_with_spin_orbit_eV": 0.0, "magnetic_order": "none"}, "notes_on_the_results": {"notes": ["When HSE06 is made self-consistent with spin–orbit coupling, there is still no gap."]}, "run_times": {"this_property": ["HSE06 single point with band energies (4 atoms, 216 k-points, bands at 9 k-points): 21 s on 16 vCPUs (AMD EPYC).", "r²SCAN+SOC single point with band energies (4 atoms, 336 k-points, with a search for the band edges over many further k-points): 15 s on 16 vCPUs (AMD EPYC).", "HSE06+SOC single point with band energies (4 atoms, 216 k-points, bands at 4 k-points): 2.1 min on 16 vCPUs (AMD EPYC).", "Together these used 44 vCPU-minutes."]}}